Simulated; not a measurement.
{"material": "PtSn₂ on Ga₂AsSb(001)", "family": "metallic compounds on III–V and II–VI semiconductors", "design": {"semiconductor": "Ga2AsSb", "face": "(001)", "contact": "PtSn2"}, "name": "PtSn₂ on Ga₂AsSb(001)", "semiconductor": "Ga2AsSb", "semiconductor_face": "(001)", "contact": "PtSn2", "contact_structure": "relaxed from COD 1539835", "contact_space_group": "Fm-3m", "spin": "none, so any magnetic order is left out", "terminating_element": null, "segregated_element": null, "method": "Periodic cells of alternating semiconductor and contact, each with two interfaces and its own orientation of the contact, which takes the strain. The learned potential PET-MAD chose each cell's endings and arrangement. Our DFT code then relaxed all but the semiconductor's middle in r²SCAN (with that build's own PAW datasets, at 570 eV). That build's own runs of the bulk crystals set its energies and levels against tables of the crystals' lattices, energies of formation and HSE06 band edges. Those tables and the comparison with measurements were made beforehand, with older builds of our DFT code. The potential searched the cell twice, on slabs with 6 and with 12 Å of the contact, and the first structure was kept unless the second was over 0.02 J/m² lower by that potential. A barrier joins r²SCAN's Fermi level to the bulk's HSE06 band edges through the electrostatic potential in that middle, with spin–orbit coupling in the valence edge. It and the interface energy are means of the cell's two interfaces. The interface energy is against the bulk semiconductor and the strained contact, whose strain energy is the learned potential's, at the chemical potentials given, which are in the middle of any range that is left free, and against the pure element for any added atoms. That with no reservoir has each cell at the potentials that favour it least, of those that the two crystals allow with the difference between the two mixed elements held as given. A relaxation has settled once its forces are under 0.12 eV/Å and the next step promises under 0.03 eV, or once they are under 0.35 eV/Å and two steps have gained under 0.03 eV.", "check_against_measurements": {"summary": "This method failed its comparison with measurements on such contacts. Against 47 published barriers of cleanly laid contacts on III–V crystals, nearly all pure metals and two on an antimony-covered face, it was 0.30 eV off (root mean square), and 0.19 eV too low on average. The difference between two contacts on one crystal was 0.22 eV off, which is worse than the 0.17 eV of predicting none, though the difference between two semiconductors under one metal did beat that. These compounds, the ordered alloys and interface energies are unchecked. So these values are this method's, and aren't known to be a real contact's.", "properties": {}}, "notes": ["with one cell, the barrier is that of the arrangement found, and another search could give a different one", "arsenic's chemical potential is against its layers as r²SCAN relaxed them, which lie much further apart than in grey arsenic", "every interface is clean and at 0 K; the search lets the outer 3 to 4 Å of each crystal mix, which for a reactive metal can take up most or all of the contact, as that may be only 11 Å thick", "the search is short and can miss the lowest arrangement, and the barriers have no image lowering or band bending", "the k-mesh is shifted to leave out the zone's centre, so states at a band's very edge aren't sampled; a negative barrier means that the Fermi level lies in the band, and its size is rough", "VASP supplied the band edges' small steps from the k-mesh to the true extrema, and the spin–orbit shift", "the two mixed elements' chemical potentials differ as the energies of formation of GaAs and GaSb do, or as nearly as the contact allows", "Ga₂AsSb is an ordered crystal, which stands for the alloy with equal parts", "a parent compound's calculated gap is 0.2 to 0.4 eV too narrow, so this crystal's is probably narrower than the real alloy's"], "caution": "Some of these results are doubtful; see the notes after them.", "electron_barrier_eV": 0.14, "hole_barrier_eV": 0.27, "hse06_band_gap_eV": 0.41, "interface_energy_J_per_m2": 0.58, "interface_energy_with_no_reservoir_J_per_m2": 0.93, "values_are": "means over the cells", "cells_without_a_result": 0, "barrier_standard_error_eV": 0.14, "barrier_standard_error_is": "from the 0.14 eV by which such a contact's cells usually scatter", "chemical_potentials_against_the_elements_eV": {"Ga": -0.2, "As": -0.63, "Sb": -0.2, "Pt": -0.78, "Sn": -0.39}, "cells": [{"contact_face": "(100)", "contact_strains_percent": [1.9, 1.9], "area_angstrom2": 87.2, "formula": "As20Ga43Pt20Sb20Sn32", "electron_barrier_eV": 0.14, "hole_barrier_eV": 0.27, "interface_energy_J_per_m2": 0.58, "rough_electron_barriers_at_the_semiconductors_upper_and_lower_faces_from_the_field_in_its_middle_eV": [0.06, 0.22], "k_mesh": [4, 4, 1], "largest_force_eV_per_angstrom": 0.054, "relaxation_settled": true, "thickest_mixed_layer_angstrom": 0.0, "contact_atoms": 52, "contact_atoms_over_3.6_angstrom_from_the_semiconductors": 33, "structure_from_the_learned_potential": {"lattice_angstrom": [[4.176, 8.351, 0.0], [-8.351, 4.176, 0.0], [-2.423, -4.014, 37.866]], "species": ["Pt", "Pt", "Pt", "Pt", "Sn", "Sn", "Sn", "Sn", "Sn", "Sn", "Sn", "Sn", "Pt", "Pt", "Pt", "Pt", "Ga", "Ga", "Ga", "Sb", "Sb", "Sb", "Sb", "Sb", "Ga", "Ga", "Ga", "Ga", "Ga", "As", "As", "As", "As", "As", "Ga", "Ga", "Ga", "Ga", "Ga", "Sb", "Sb", "Sb", "Sb", "Sb", "Ga", "Ga", "Ga", "Ga", "Ga", "As", "As", "As", "As", "As", "Ga", "Ga", "Ga", "Ga", "Ga", "Sb", "Sb", "Sb", "Sb", "Sb", "Ga", "Ga", "Ga", "Ga", "Ga", "As", "As", "As", "As", "As", "Ga", "Ga", "Ga", "Ga", "Ga", "Sb", "Sb", "Sb", "Sb", "Sb", "Ga", "Ga", "Ga", "Ga", "Ga", "As", "As", "As", "As", "As", "Ga", "Ga", "Ga", "Ga", "Ga", "Pt", "Pt", "Pt", "Pt", "Sn", "Sn", "Sn", "Sn", "Sn", "Sn", "Sn", "Sn", "Pt", "Pt", "Pt", "Pt", "Sn", "Sn", "Sn", "Sn", "Sn", "Sn", "Sn", "Sn", "Pt", "Pt", "Pt", "Pt", "Sn", "Sn", "Sn", "Sn", "Sn", "Sn", "Sn", "Sn"], "cartesian_positions_angstrom": [[-3.104, 4.166, -15.452], [-5.155, 10.51, -15.462], [-1.042, 8.384, -15.451], [0.994, 2.036, -15.461], [2.092, 4.182, -14.093], [-5.288, 5.037, -13.977], [1.134, 7.508, -13.97], [-4.17, 2.098, -13.796], [-2.08, 6.276, -13.782], [-3.163, 9.314, -13.716], [-0.996, 3.241, -13.712], [0.004, 0.016, -13.676], [-4.432, 7.116, -12.53], [0.275, 5.433, -12.524], [-2.116, 11.346, -12.153], [-2.05, 1.222, -12.147], [-6.027, 5.342, -11.219], [-6.186, 8.446, -11.2], [1.833, 7.25, -11.187], [-4.179, 2.101, -10.555], [-4.055, 10.514, -10.365], [-0.112, 2.021, -10.363], [-3.592, 6.339, -10.144], [-0.588, 6.196, -10.143], [-0.079, 8.457, -8.746], [-4.091, 4.083, -8.738], [-0.053, 4.1, -8.645], [-4.11, 8.435, -8.638], [-0.007, 0.008, -8.651], [-6.223, 4.188, -7.345], [2.091, 4.181, -7.338], [2.045, 8.346, -7.341], [-2.097, 4.119, -7.226], [-2.07, 8.414, -7.224], [-2.078, 10.501, -5.894], [-6.252, 6.262, -5.933], [2.075, 6.272, -5.932], [-2.098, 2.036, -5.893], [-2.087, 6.266, -5.902], [-4.176, 2.088, -4.326], [-4.176, 6.264, -4.326], [-4.176, 10.439, -4.326], [0.0, 2.088, -4.326], [0.0, 6.264, -4.326], [-4.176, 4.176, -2.748], [-4.176, 8.351, -2.748], [0.0, 0.0, -2.748], [0.0, 4.176, -2.748], [0.0, 8.351, -2.748], [-6.264, 4.176, -1.374], [2.088, 4.176, -1.374], [2.088, 8.351, -1.374], [-2.088, 4.176, -1.374], [-2.088, 8.351, -1.374], [-2.088, 10.439, -0.0], [-6.264, 6.264, -0.0], [2.088, 6.264, -0.0], [-2.088, 2.088, -0.0], [-2.088, 6.264, -0.0], [-4.176, 2.088, 1.579], [-4.176, 6.264, 1.579], [-4.176, 10.439, 1.579], [0.0, 2.088, 1.579], [0.0, 6.264, 1.579], [-4.176, 4.176, 3.158], [-4.176, 8.351, 3.158], [0.0, 0.0, 3.158], [0.0, 4.176, 3.158], [0.0, 8.351, 3.158], [-6.264, 4.176, 4.531], [2.088, 4.176, 4.531], [2.088, 8.351, 4.531], [-2.088, 4.176, 4.531], [-2.088, 8.351, 4.531], [-2.112, 10.443, 5.894], [-6.295, 6.269, 5.916], [2.125, 6.251, 5.896], [-2.064, 2.094, 5.908], [-2.09, 6.262, 5.919], [-4.182, 2.085, 7.445], [-4.211, 6.149, 7.478], [-4.166, 10.517, 7.519], [0.06, 6.383, 7.5], [-0.017, 2.015, 7.591], [-0.553, 4.245, 8.788], [-3.87, 8.305, 8.849], [-4.356, 4.065, 9.135], [0.251, 8.483, 9.142], [4.136, 8.309, 9.343], [-1.87, 8.197, 10.24], [-2.274, 4.165, 10.461], [-6.309, 4.213, 10.689], [-5.356, 8.601, 10.796], [2.071, 8.363, 10.795], [1.326, 6.113, 11.492], [-6.502, 6.49, 11.594], [-2.285, 6.295, 11.723], [-3.179, 9.536, 11.763], [-0.558, 3.015, 11.947], [-4.433, 7.39, 12.953], [-2.193, 1.306, 12.977], [-2.437, 11.529, 12.982], [-0.279, 5.414, 13.165], [-4.433, 2.226, 14.269], [-5.529, 5.308, 14.379], [-0.241, 0.162, 14.383], [0.784, 7.589, 14.41], [1.842, 4.298, 14.452], [-2.41, 6.442, 14.559], [-3.441, 9.548, 14.577], [-1.386, 3.331, 14.603], [2.818, 6.464, 16.073], [-1.341, 8.537, 16.09], [-3.486, 4.351, 16.094], [0.748, 2.245, 16.075], [-4.498, 2.266, 17.603], [-0.316, 0.181, 17.599], [-2.414, 6.443, 17.686], [1.772, 4.359, 17.626], [-3.443, 9.582, 17.68], [0.725, 7.48, 17.63], [-5.542, 5.404, 17.643], [-1.362, 3.298, 17.671], [-0.311, 5.398, 19.233], [-4.506, 7.485, 19.243], [-2.435, 1.204, 19.229], [-6.558, 3.326, 19.24], [0.711, 7.473, 20.863], [-3.46, 9.576, 20.807], [-1.367, 3.306, 20.804], [-5.534, 5.406, 20.87], [-2.409, 6.439, 20.841], [1.763, 4.349, 20.83], [-4.497, 2.262, 20.864], [-0.326, 0.176, 20.763]]}, "structure_relaxed_in_r2scan": {"lattice_angstrom": [[4.176, 8.351, 0.0], [-8.351, 4.176, 0.0], [-2.441, -4.007, 37.815]], "species": ["Pt", "Pt", "Pt", "Pt", "Sn", "Sn", "Sn", "Sn", "Sn", "Sn", "Sn", "Sn", "Pt", "Pt", "Pt", "Pt", "Ga", "Ga", "Ga", "Sb", "Sb", "Sb", "Sb", "Sb", "Ga", "Ga", "Ga", "Ga", "Ga", "As", "As", "As", "As", "As", "Ga", "Ga", "Ga", "Ga", "Ga", "Sb", "Sb", "Sb", "Sb", "Sb", "Ga", "Ga", "Ga", "Ga", "Ga", "As", "As", "As", "As", "As", "Ga", "Ga", "Ga", "Ga", "Ga", "Sb", "Sb", "Sb", "Sb", "Sb", "Ga", "Ga", "Ga", "Ga", "Ga", "As", "As", "As", "As", "As", "Ga", "Ga", "Ga", "Ga", "Ga", "Sb", "Sb", "Sb", "Sb", "Sb", "Ga", "Ga", "Ga", "Ga", "Ga", "As", "As", "As", "As", "As", "Ga", "Ga", "Ga", "Ga", "Ga", "Pt", "Pt", "Pt", "Pt", "Sn", "Sn", "Sn", "Sn", "Sn", "Sn", "Sn", "Sn", "Pt", "Pt", "Pt", "Pt", "Sn", "Sn", "Sn", "Sn", "Sn", "Sn", "Sn", "Sn", "Pt", "Pt", "Pt", "Pt", "Sn", "Sn", "Sn", "Sn", "Sn", "Sn", "Sn", "Sn"], "cartesian_positions_angstrom": [[-3.126, 4.169, -15.481], [-5.117, 10.51, -15.46], [-0.998, 8.363, -15.478], [0.973, 2.021, -15.454], [2.095, 4.186, -14.09], [-5.284, 5.033, -13.929], [1.156, 7.501, -13.922], [-4.165, 2.092, -13.778], [-2.075, 6.28, -13.798], [-3.133, 9.316, -13.695], [-1.014, 3.233, -13.692], [0.006, 0.017, -13.636], [-4.392, 7.136, -12.552], [0.242, 5.414, -12.542], [-2.102, 11.357, -12.156], [-2.056, 1.223, -12.136], [-6.019, 5.299, -11.139], [-6.174, 8.467, -11.249], [1.828, 7.301, -11.1], [-4.178, 2.1, -10.541], [-4.061, 10.496, -10.365], [-0.106, 2.037, -10.357], [-3.59, 6.332, -10.146], [-0.601, 6.202, -10.149], [-0.104, 8.464, -8.743], [-4.079, 4.073, -8.734], [-0.086, 4.105, -8.636], [-4.091, 8.429, -8.625], [-0.013, 0.007, -8.65], [-6.221, 4.182, -7.344], [2.085, 4.176, -7.348], [2.032, 8.346, -7.341], [-2.104, 4.122, -7.199], [-2.072, 8.41, -7.196], [-2.077, 10.507, -5.887], [-6.251, 6.264, -5.938], [2.073, 6.264, -5.937], [-2.1, 2.025, -5.887], [-2.088, 6.265, -5.894], [-4.176, 2.088, -4.326], [-4.176, 6.264, -4.326], [-4.176, 10.439, -4.326], [0.0, 2.088, -4.326], [0.0, 6.264, -4.326], [-4.176, 4.176, -2.748], [-4.176, 8.351, -2.748], [0.0, 0.0, -2.748], [0.0, 4.176, -2.748], [0.0, 8.351, -2.748], [-6.264, 4.176, -1.374], [2.088, 4.176, -1.374], [2.088, 8.351, -1.374], [-2.088, 4.176, -1.374], [-2.088, 8.351, -1.374], [-2.088, 10.439, 0.0], [-6.264, 6.264, 0.0], [2.088, 6.264, 0.0], [-2.088, 2.088, 0.0], [-2.088, 6.264, 0.0], [-4.176, 2.088, 1.579], [-4.176, 6.264, 1.579], [-4.176, 10.439, 1.579], [0.0, 2.088, 1.579], [0.0, 6.264, 1.579], [-4.176, 4.176, 3.158], [-4.176, 8.351, 3.158], [0.0, 0.0, 3.158], [0.0, 4.176, 3.158], [0.0, 8.351, 3.158], [-6.264, 4.176, 4.531], [2.088, 4.176, 4.531], [2.088, 8.351, 4.531], [-2.088, 4.176, 4.531], [-2.088, 8.351, 4.531], [-2.104, 10.444, 5.9], [-6.296, 6.266, 5.916], [2.133, 6.252, 5.897], [-2.073, 2.095, 5.91], [-2.09, 6.26, 5.927], [-4.178, 2.104, 7.458], [-4.214, 6.139, 7.48], [-4.158, 10.522, 7.516], [0.073, 6.395, 7.494], [-0.016, 1.995, 7.574], [-0.59, 4.243, 8.732], [-3.907, 8.301, 8.839], [-4.378, 4.075, 9.165], [0.254, 8.491, 9.145], [4.133, 8.308, 9.349], [-1.893, 8.22, 10.214], [-2.26, 4.196, 10.451], [-6.329, 4.226, 10.715], [-5.362, 8.652, 10.805], [2.085, 8.4, 10.794], [1.284, 6.162, 11.485], [-6.491, 6.538, 11.546], [-2.274, 6.325, 11.724], [-3.189, 9.546, 11.761], [-0.587, 3.002, 11.923], [-4.446, 7.376, 12.98], [-2.166, 1.285, 13.015], [-2.43, 11.51, 13.003], [-0.284, 5.425, 13.202], [-4.415, 2.224, 14.253], [-5.531, 5.305, 14.365], [-0.212, 0.159, 14.402], [0.774, 7.594, 14.446], [1.832, 4.304, 14.456], [-2.421, 6.428, 14.534], [-3.444, 9.536, 14.577], [-1.359, 3.335, 14.61], [2.816, 6.456, 16.105], [-1.36, 8.514, 16.111], [-3.5, 4.356, 16.104], [0.764, 2.246, 16.118], [-4.507, 2.26, 17.585], [-0.315, 0.18, 17.595], [-2.412, 6.434, 17.669], [1.774, 4.358, 17.626], [-3.443, 9.584, 17.68], [0.724, 7.474, 17.635], [-5.541, 5.397, 17.646], [-1.368, 3.302, 17.665], [-0.311, 5.396, 19.223], [-4.504, 7.474, 19.226], [-2.435, 1.215, 19.218], [-6.565, 3.322, 19.247], [0.693, 7.488, 20.846], [-3.479, 9.568, 20.795], [-1.354, 3.316, 20.787], [-5.525, 5.391, 20.859], [-2.412, 6.431, 20.799], [1.763, 4.34, 20.798], [-4.501, 2.262, 20.843], [-0.33, 0.178, 20.749]]}}], "notes_on_the_results": {"notes": ["at electron barriers under 0.19 eV the Fermi level is inside r²SCAN's own conduction band, whose electrons may hold the barrier up", "the search could add or remove atoms at the chemical potentials given, as if from a reservoir, and the interface energy includes what that gained; had the two crystals been their only source, with pure elements left over or the alloy's proportions shifted, the same cells would give 0.93 J/m², or less if those elements reacted in turn", "along (001) this ordered alloy is a stack of pure planes, and the search tried only three of each face's four endings, so which parent compound's layer meets the contact, and a surplus of up to a plane, may come from that limit or from only a slight preference"]}, "run_times": ["structure search with the learned potential PET-MAD (137 atoms): 453 s on 16 vCPUs (Intel Xeon).", "structure search with the learned potential PET-MAD (135 atoms): 940 s on 16 vCPUs (AMD EPYC).", "r²SCAN relaxation of a contact's cell in our DFT code (135 atoms): 132 s on 32 vCPUs (AMD EPYC).", "r²SCAN single point of a contact's cell in our DFT code (135 atoms): 190 s on 32 vCPUs (AMD EPYC).", "r²SCAN single point of the bulk semiconductor in our DFT code (4 atoms): 6 s on 16 vCPUs (Intel Xeon).", "r²SCAN single points of the bulk references in our DFT code, 4 runs (2 to 4 atoms): 3 to 32 s each on 8 vCPUs (AMD EPYC, Intel Xeon).", "r²SCAN single points of the bulk references in our DFT code, 3 runs (1 to 4 atoms): 4 to 7 s each on 16 vCPUs (AMD EPYC)."]}